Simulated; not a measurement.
{"formula": "Mg2ZnAs2", "space_group": "Ibam", "property": "effective masses", "method": {"name": "r²SCAN without spin–orbit coupling or phonons, as the bare bands' conductivity masses, averaged over each edge's carriers at 300 K", "program": "The DFT code and BoltzTraP2 26.3.1", "known_error": "In our tests against HSE06 with spin–orbit coupling, r²SCAN's mean masses were 8% off for the electrons of 12 semiconductors and 13% off for the holes of nine, which were mostly too light."}, "notes": ["A carrier's mass is the harmonic mean over directions.", "The distance to the next band is the least at one k-point, among the states within 0.1 eV of the edge.", "Coordinates of k are in the reciprocal axes of the conventional cell."], "caution": "The crystal's structure or ground state is in some doubt; see the notes after the results.", "structure": {"cell": {"a": 6.477, "b": 11.012, "c": 5.532}, "sites": [["Mg", "8j", 0.1549, 0.368, 0], ["Zn", "4a", 0, 0, 0.25], ["As", "8j", 0.242, 0.1299, 0]], "relaxed_in": "r²SCAN", "starting_structure": "a guess, made by putting other elements into another crystal's structure, and relaxing or resizing it with learned potentials"}, "values": {"electron_mass_mₑ": 0.27, "electron_masses_by_direction_mₑ": {"along c": 0.21, "along a": 0.26, "along b": 0.41}, "electron_density_of_states_mass_mₑ": 0.36, "effective_density_of_conduction_states_at_300_K_per_cm3": 5.5e+18, "conduction_bottom_at": "near k = (0, 0.16, 0)", "distance_to_the_next_conduction_band_eV": 0.83, "hole_mass_mₑ": 0.32, "hole_masses_by_direction_mₑ": {"along c": 0.24, "along b": 0.26, "along a": 0.79}, "hole_density_of_states_mass_mₑ": 1.5, "effective_density_of_valence_states_at_300_K_per_cm3": 4.8e+19, "valence_top_at": "near k = (0, 0.54, 0.27)", "distance_to_the_next_valence_band_eV": 0.25}, "ground_state": {"method": "r²SCAN", "program": "dft", "energy_above_hull_meV_per_atom": 83, "magnetic_order": "none"}, "notes_on_the_results": {"notes": ["The remaining notes are on the crystal's structure and ground state.", "Another structure of this formula, one from the Materials Project in space group P3m1, lies 74 meV per atom below the crystal.", "In r²SCAN, a gap as narrow as this crystal's is often half the real one, or less."]}, "run_times": {"this_property": ["r²SCAN single point with band energies, 2 runs (10 atoms, 128 k-points): 11 s (bands at 1 k-point) and 38 s (bands at 54 k-points) on 4 vCPUs.", "r²SCAN single point with band energies, 5 runs (10 atoms, 128 k-points): from 10 s (bands at 259 k-points) to 17 s (bands at 320 k-points) on 16 vCPUs (AMD EPYC), summing to 69 s.", "BoltzTraP2, band interpolation and Boltzmann transport (10 atoms, 4 bands, 791 irreducible k-points): 27 s on 4 vCPUs (AMD EPYC).", "Together these used 23 vCPU-minutes."]}}